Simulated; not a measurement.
{"formula": "CaSn(SO4)2", "space_group": "P-3m1", "property": "orbital make-up of the electronic states", "method": {"name": "r²SCAN, with Löwdin's projections of the states", "program": "our DFT code", "known_error": "In our tests on 61 crystals, our DFT code and VASP agreed within 0.05 eV on a centre and 1 point on a share nine times in ten, but another choice of orbitals often changes a share by 10 to 60% of itself, and typically moves a centre by 0.1 eV, or by 0.3 for an early metal's d and 0.7 for a metal's p."}, "notes": ["Our DFT code projects the states on free atoms' orbitals, made orthogonal by Löwdin's method, and our own script averages over energy, so counts and shares are approximate.", "A shell's centre is the mean energy of the middle 80% of its filled states, over all its element's atoms, and its marks are the means around their 10% and 90% points. Its count includes its share of the bonds, so a formally empty shell has one too.", "What a shell has below the lowest energy that is counted, as in the 2s bands of N, O and F, is left out, so its count can be short.", "Energies are from the valence-band top, and states are counted down to −12 eV, or −17 for Sn 5s. A shell may have gaps between its marks, so its centre is a mean and needn't be a level. Weight in a distant band can pull a mark far out, and the centre too.", "The shares of the highest filled and the lowest empty state are means over any states that are degenerate with them. Those within 0.3 eV can differ, since a flatter band nearby can outweigh that state.", "The rest of the states lies in shells that aren't named, such as most elements' outer s, or in no orbital, as between the atoms. Most metals' empty p shells aren't projected on, so their neighbours' counts and shares take in part of that weight.", "The empty d shell of Ca is projected on for the shares, and not for the counts.", "The d shell of Ca is wide enough to take in part of the neighbours' states, so its weight in the filled states can be too high.", "These states are calculated without spin–orbit coupling, which would split Sn 5p.", "The remaining notes are on the crystal's structure and ground state.", "The gap in r²SCAN is typically 20 to 30% too narrow, by our tests."], "values": {"filled_shells": {"Sn 5s": {"electrons_per_atom": 1.9, "centre_eV": -3.25, "lower_mark_eV": -8.9, "upper_mark_eV": -0.1}, "Sn 5p": {"electrons_per_atom": 0.8, "centre_eV": -5.47, "lower_mark_eV": -9.6, "upper_mark_eV": -1.6}, "S 3p": {"electrons_per_atom": 1.2, "centre_eV": -6.64, "lower_mark_eV": -7.8, "upper_mark_eV": -4.1}, "O 2p": {"electrons_per_atom": 4.9, "centre_eV": -3.45, "lower_mark_eV": -7.5, "upper_mark_eV": -1.0}}, "shares_within_0.3_eV_of_the_valence_band_top_percent": {"O 2p": 62, "Sn 5s": 32, "S 3p": 1, "the rest": 5}, "shares_within_0.3_eV_of_the_conduction_band_bottom_percent": {"Sn 5p": 80, "O 2p": 9, "Ca 3d": 2, "S 3p": 1, "the rest": 9}, "shares_of_the_highest_filled_state_percent": {"O 2p": 64, "Sn 5s": 31, "S 3p": 1, "the rest": 4}, "shares_of_the_lowest_empty_state_percent": {"Sn 5p": 81, "O 2p": 9, "S 3p": 1, "the rest": 9}}, "structure": {"cell": {"a": 5.252, "c": 7.446}, "sites": [["Ca", "1a", 0, 0, 0], ["Sn", "1b", 0, 0, 0.5], ["S", "2d", "1/3", "2/3", 0.1841], ["O", "2d", "1/3", "2/3", 0.9878], ["O", "6i", 0.1792, 0.8208, 0.2511]], "relaxed_in": "r²SCAN", "starting_structure": "a calculated one from the Alexandria database"}, "ground_state": {"method": "r²SCAN", "program": "our DFT code", "energy_above_hull_meV_per_atom": 130, "magnetic_order": "none"}, "run_times": {"this_property": ["Our DFT code, r²SCAN single point with density of states, 2 runs (12 atoms, 144 k-points, 1,152-point k-mesh for the density of states): 9 to 11 s each on 16 vCPUs (AMD EPYC).", "Of these, the runs added for the analysis of the shells (methods run: r²SCAN) used 2.9 vCPU-minutes.", "Of these, the runs added for the analysis of the band edges (methods run: r²SCAN) used 2.4 vCPU-minutes.", "A calculation may also rest on runs that weren't added for it."]}}